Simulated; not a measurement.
{"formula": "Ba4Ag2Ga", "space_group": "R-3m", "property": "relaxed structure and formation energy", "method": {"name": "r²SCAN", "program": "dft", "known_error": "On alloys and other crystals with few anions or none in our tests, it missed measured formation enthalpies by 0.05 eV per atom and volumes by 1.5% on average. Its competing phases and elements may have used any of our builds. Put on one zero, their energies agreed within 0.13 meV per atom in nine of ten, but about one magnetic run in fifty ended in another state."}, "notes": ["A learned potential took the relaxation's first steps, and DFT finished it. No distortion of lower symmetry was looked for, except any that an order of spins or orbitals brings, so the crystal may be unstable against one.", "The hull is built from a list of measured and predicted phases of these elements, in the same method. Most of those were relaxed by a learned potential and then loosely by DFT, which in a few left the potential's cell as it was.", "In our tests the cohesive energies of 22 transition metals missed by 0.4 eV per atom on average, and a compound carries its elements' errors in proportion.", "The states at the Fermi level are averaged over about 0.1 eV.", "A label such as Ba1 counts that element's sites, in the structure's order.", "The formation energy is relative to bcc Ba, fcc Ag and α-Ga.", "Our list of phases has no other structure of this formula, so none was compared."], "caution": "Some of these results are doubtful; see the notes after them.", "values": {"formation_energy_eV_per_atom": -0.256, "energy_above_hull_meV_per_atom": 40, "cohesive_energy_eV_per_atom": 2.65, "band_gap_eV": 0.0, "states_at_fermi_level_per_eV_per_atom": 0.65, "unenhanced_sommerfeld_coefficient_mJ_per_K2_per_mol_of_atoms": 1.52, "density_g_per_cm3": 5.09, "volume_Å3_per_atom": 38.92, "magnetic_order": "ferromagnetic", "kind_of_order_is_decided_in_this_method": false, "net_moment_μB_per_formula_unit": 0.38, "dimensions_of_bonding": 3, "is_polar": false, "nearest_neighbours_Å": {"Ba–Ga": 3.42, "Ba–Ag": 3.45}, "neighbours": {"Ba1": "1 Ga at 3.42 Å, 4 Ag (3 at 3.51 and 1 at 3.59 Å) and 6 Ba (3 at 4.08 and 3 at 4.19 Å)", "Ba2": "4 Ag (1 at 3.45 and 3 at 3.58 Å), 3 Ga at 3.52 Å and 6 Ba (3 at 3.99 and 3 at 4.08 Å)", "Ag": "8 Ba at 3.45 to 3.59 Å", "Ga": "8 Ba (2 at 3.42 and 6 at 3.52 Å) [cube]"}, "lowest_mixture_of_other_formulas": [{"formula": "BaAg", "space_group": "Pnma", "share_of_atoms": 0.571, "formation_energy_eV_per_atom": -0.267, "structure_is_from": "the Materials Project"}, {"formula": "Ba8Ga7", "space_group": "P2_13", "share_of_atoms": 0.306, "formation_energy_eV_per_atom": -0.468, "structure_is_from": "the Materials Project"}, {"formula": "Ba", "share_of_atoms": 0.122}], "energy_above_that_mixture_meV_per_atom": 40}, "structure": {"cell": {"a": 5.793, "c": 28.12}, "sites": [["Ba", "6c", 0, 0, 0.1217], ["Ba", "6c", 0, 0, 0.3719], ["Ag", "6c", 0, 0, 0.2493], ["Ga", "3a", 0, 0, 0]], "relaxed_in": "r²SCAN", "before_relaxation": {"source": "a calculated one from the Alexandria database", "space_group": "R-3m", "cell": {"a": 5.841, "c": 28.339}, "sites": [["Ba", "6c", 0, 0, 0.1218], ["Ba", "6c", 0, 0, 0.3719], ["Ag", "6c", 0, 0, 0.2488], ["Ga", "3a", 0, 0, 0]]}}, "notes_on_the_results": {"notes": ["Its moments are too faint for the states to be ranked, so the kind of order isn't decided.", "DFT often gives a metal weak moments that the real one lacks, so this one's may not be real."]}, "run_times": {"relaxation_and_ground_state": ["The learned potential PET-MAD, first guess at the structure, which DFT may not use (7 atoms): 16 s on 4 vCPUs (Intel Xeon).", "r²SCAN single point, 7 runs (7 atoms): from 8 s (108 k-points, light settings) to 24 s (108 k-points, spin-polarised, light settings) on 4 vCPUs (AMD EPYC), summing to 1.9 min.", "r²SCAN single point, 3 runs (14 atoms, spin-polarised, light settings): from 15 s (54 k-points) to 36 s (100 k-points) on 16 vCPUs (AMD EPYC), summing to 70 s.", "r²SCAN relaxation, 2 runs (7 atoms, spin-polarised): 24 s (196 k-points, 6 steps) and 24 s (392 k-points, 4 steps) on 16 vCPUs (AMD EPYC).", "r²SCAN single point with band energies (7 atoms, 392 k-points, bands at 98 k-points, spin-polarised): 26 s on 16 vCPUs (AMD EPYC).", "Together these used 47 vCPU-minutes."]}}